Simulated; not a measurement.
{"formula": "RbBa2V2F11", "space_group": "I4/mmm", "property": "altermagnetism and spin splitting", "method": {"name": "r²SCAN+U (U = 1 eV on V)", "program": "dft", "known_error": "Its classing of a given order agreed with a second analysis for all 137 antiferromagnets in our tests, so it is as sure as the calculated order and structure."}, "notes": ["The remaining notes are on the crystal's structure and ground state.", "In our tests on five chlorides and bromides, the gap in r²SCAN with a U was up to 1.5 eV too narrow. We have tested no fluoride, whose gap may be several eV too narrow.", "r²SCAN+U can choose the wrong magnetic order, or give one to a crystal that really has none."], "values": {"is_altermagnet": false, "largest_spin_moment_within_a_sphere_μB": 1.52}, "structure": {"cell": {"a": 5.852, "c": 15.851}, "sites": [["Rb", "2a", 0, 0, 0], ["Ba", "4d", 0, 0.5, 0.25], ["V", "4e", 0, 0, 0.3772], ["F", "2b", 0, 0, 0.5], ["F", "4e", 0, 0, 0.2519], ["F", "16m", 0.2312, 0.2312, 0.3681]], "relaxed_in": "r²SCAN+U (U = 1 eV on V)", "starting_structure": "a calculated one, made by putting other elements into a structure from the Materials Project or the Crystallography Open Database and relaxing it with the learned potential PET-OMat"}, "ground_state": {"method": "r²SCAN+U", "program": "dft", "energy_above_hull_meV_per_atom": 17, "magnetic_order": "antiferromagnetic"}, "notes_on_the_results": {"notes": ["In the calculated order, spins are opposed in all of the V–V pairs at 3.89 Å. The real crystal's pattern can be another.", "It isn't an altermagnet, since an inversion takes one spin's atoms to the other's, which makes the two spins' bands the same at every k-point. None of the orders that were searched is one."]}}